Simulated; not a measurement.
{"title": "Selective deposition: binding and first reactions of BuPO₃H₂ [butylphosphonic acid] on amorphous Al₂O₃ with 7.2 OH per nm²", "notation": "A star marks what is bound to the surface.", "series": [{"series": "Selective deposition: BuPO₃H₂ [butylphosphonic acid] on each surface", "what_changes": "the surface"}, {"series": "Selective deposition: each inhibitor on amorphous Al₂O₃ with 7.2 OH per nm²", "what_changes": "the inhibitor"}], "method": {"slab": "The slab was cut from a glass that the learned potential PET-MAD-S 1.6 quenched from the melt, and that r²SCAN+rVV10 relaxed to zero stress. Its lower part is held, and carries three split water molecules. That potential placed the water, and annealed the slab, and r²SCAN+rVV10 then chose among several forms. For this record DFT relaxed all but the 52 held atoms of the slab's 111 (Al₃₆H₁₄O₆₁), in a periodic cell of 10.36 by 10.70 Å at 90° (1.11 nm²) that is 35 Å high.", "dft": "Plane-wave PAW DFT, with a cutoff of 540 eV (around which the plane waves fade out), the Γ point alone, Gaussian smearing of 0.01 eV and a dipole correction. Each gas is one molecule in a box, at the same cutoff. Structures were converged on r²SCAN+rVV10's own forces, to 0.03 eV/Å unless a doubt says otherwise, by our optimiser, in which a learned potential only chooses the next point. Each energy is then a single point with a search for lower electronic states, magnetic ones included. The values in HSE06-D3(BJ), optB88-vdW, rev-vdW-DF2 and ωB97M-V are such single points on r²SCAN+rVV10's structures, and not those methods' own minima or saddles.", "search_for_poses": "Poses of the whole molecule were proposed by the learned potential PET-MAD-S 1.6.0 and another learned potential, from 240 starts and by brief heating. DFT relaxed 6 of the lowest. The bound state is the lowest that stayed whole, of those and of the reactions' own starts, and a lower one may exist.", "search_for_reactions": "The sorts of reaction were chosen by rule, from the molecule's groups and the face's sites. Each was searched with the potential PET-MAD (PET-MAD-S 1.6, learned from r²SCAN without spin), with D3(BJ) added, from many docked starts at a few sites of each kind and from the lowest poses, by climbing from half-made bonds and by driving them. A second search with a learned potential proposed further paths. DFT followed the likeliest paths of the likeliest sorts, going by their tops and by how firmly their products are held. A product is its own path's, and a lower one may lie at another site. A saddle has a negative curvature in DFT, and was followed down on both sides. No barrier was searched for between the gas, the bound state and a path's own start, unless its outcome or doubts say so. A lower path, or another reaction altogether, may exist.", "warnings": "The optimiser's points go through the program's interface for dynamics, which can warn of a trajectory's energy whenever the search jumps to an unrelated structure. A real change of electronic state at a given structure shows against its single point, and is then listed as a doubt.", "states": "All of these are r²SCAN+rVV10's, unless a key names another method. An atom's number is its place in the cell, and a bonded neighbour is any atom within about 1.3 times the sum of the covalent radii, which at a saddle can be a mere contact. Energies count from the surface before the step, with any arriving gas far away. An imaginary wavenumber is from DFT's curvature along a direction that the optimiser's model gave, so its size is a lower limit. A slab's gap and edges are those of the whole thin slab at its k-points, surface states and underside included, so they aren't the material's own. Where a molecule has no bound empty level, its LUMO is a state of its box. The dipole is the whole cell's, and is positive where its positive end is on top. Lists of vibrations hold the other atoms still, and so can give a smaller imaginary one. Positions are those of the molecule and the atoms that hold it, with the vacuum along +z."}, "known_errors": ["This method's transition states missed our check against measurements: r²SCAN+rVV10 put 18 of 19, mostly of small molecules on silicon and metals, lower against the gas than experiments do, and was off by 0.38 eV on average (76% of their mean size, or 3.7 decades in a rate at 250 °C), and rev-vdW-DF2 by 0.30 eV (59%). A second check judged r²SCAN+rVV10's mean errors by pass marks that we fixed beforehand. Its measurements are mostly of small molecules, and its desorptions mostly of weakly bound ones, near 200 K. The 55 free-energy barriers to desorption from metals were 22% off, mostly too high, which passes, but is no better than guessing one value for all (rev-vdW-DF2 was 30% off, mostly too low, and misses). Without Au and Ag r²SCAN+rVV10's error is 32%, which would miss. The 31 on bare oxides and graphite were 18% off, which passes (rev-vdW-DF2 was 29% off, and misses). The 20 prefactors of desorption were 1.5 decades off, mostly too high, which only just passes, but is no better than guessing one value for all. The 16 free-energy barriers to a first reaction on metals were 26% off, mostly too low, which misses (rev-vdW-DF2 was 26% off, mostly too low, and misses). The 14 free-energy barriers to a layer's decomposition on metals were 51% off, mostly too high, which misses, and is no better than guessing one value for all (rev-vdW-DF2 was 50% off, and misses). The worst was four times too high, in a perfect layer that left its fragments no free site, and 3 more layers gave no value. The 10 chances that a precursor reacts at a collision were 4.2 decades off, too high in 8, which misses, and is no better than guessing one value for all (rev-vdW-DF2 was 4.0 decades off, too high in 8, and misses). About half of those references are our estimates from the dose that saturates a face, whereas the calculation is for its best site. The 12 chances that H₂ or CH₄ reacts at a collision with a metal were 1.6 decades off, too high in 12, which passes (rev-vdW-DF2 was 1.0 decades off, too high in 10, and passes). The 43 full layers' densities were 27% off, which misses. On metals the outcome was right for 42 of 43 molecules that react on heating, and 18 of 27 that leave whole, which misses. Another 5 of its slowest cases hadn't ended. No rate was checked for a precursor of Mo, Ru or Hf, on a native oxide, or for any precursor on a layer.", "In r²SCAN+rVV10, 39 bound states moved by 0.02 eV on average (1% of the binding), and by 0.2 eV at most. The tops of 34 fastest reactions moved by 0.11 eV (11% of the barrier): four were lower by 0.1 to 0.5 eV, and three were higher, the worst by 0.8 and 1.2 eV. Once a slower reaction's top fell by 0.5 eV, which made it the fastest. Both searches share their potentials and their rules for sites, so they can miss the same path.", "Outside the rates, energies are electronic ones, extrapolated to no smearing, with no zero-point, thermal or entropy terms and no spin–orbit coupling. They hold for this slab and coverage, and the slab's size wasn't varied for this case.", "The face is one ideal slab, without steps, defects or impurities other than any that its description names, and it carries one such molecule in each cell.", "These are calculated steps on ideal slabs, and no forecast of whether or where a film grows, even where the methods agree. A rule that we built on such steps called 22 of 50 published cases of selective deposition rightly (44%), where always saying “no selectivity” gets 25.", "The Al₂O₃ slab isn't in its lowest form. The values here count from the slab as it was prepared, unless they say otherwise."], "doubts": ["This is one patch of 1.1 nm² of one glass, whose sites differ from each other and from other patches'."], "binding": {"value": {"quantity": "adsorption energy, which is negative where it binds. With its sign turned it's the barrier to desorption, if none lies in the way of adsorption", "eV": {"r²SCAN+rVV10": -2.61, "HSE06-D3(BJ)": -2.58, "optB88-vdW": -2.61, "rev-vdW-DF2": -2.4, "ωB97M-V": -2.54}, "agreement": "The slab's 5 methods with dispersion agree on the sign, and span 0.21 eV, or 8% of r²SCAN+rVV10's value."}, "relaxed_poses_above_the_lowest_in_r²SCAN+rVV10_eV": "0.00, 0.05, 0.08, 0.11 (it reacted), 0.28, 0.36 (it reacted). These are the relaxations' own energies, before any search for a lower magnetic state.", "held_by": "1 bond between its O and the face's Al, 2 hydrogen bonds between its H and the face's O and 1 hydrogen bond between its O and the face's H", "shortest_distances_Å": {"its O to the face's Al": 1.85, "its H to the face's O": 1.35, "its O to the face's H": 1.85}, "its_most_stretched_bond": "O–H, by 15%", "states": {"the surface alone": {"bonded_neighbours_Å": {"Al89": "O90 1.82, O81 1.85, O71 1.85, O56 1.88, O78 1.93", "O106": "H107 0.96, Al75 1.71"}, "bader_charges_e": {"Al89": 2.59, "O106": -1.44}, "gap_eV": {"r²SCAN+rVV10": 4.59, "HSE06-D3(BJ)": 5.68}, "band_edges_from_the_vacuum_eV": {"r²SCAN+rVV10": {"highest_filled": -6.72, "lowest_empty": -2.14}, "HSE06-D3(BJ)": {"highest_filled": -7.6, "lowest_empty": -1.92}}, "dipole_e_Å": -0.24}, "the free molecule": {"bonded_neighbours_Å": {"P116": "O117 1.47, O118 1.60, O119 1.60, C115 1.79", "O117": "P116 1.47", "H129": "O118 0.96"}, "bader_charges_e": {"P116": 3.63, "O117": -1.54, "H129": 0.61}, "homo_lumo_gap_eV": {"r²SCAN+rVV10": 6.79, "HSE06-D3(BJ)": 7.35}}, "the bound molecule": {"bonded_neighbours_Å": {"Al89": "O90 1.83, O71 1.85, O117 1.85, O78 1.93, O81 2.00, O56 2.29", "O106": "H107 0.96, Al75 1.79", "P116": "O117 1.51, O118 1.53, O119 1.59, C115 1.80", "O117": "P116 1.51, Al89 1.85", "H129": "O118 1.10"}, "bader_charges_e": {"Al89": 2.61, "O106": -1.37, "P116": 3.64, "O117": -1.62, "H129": 0.66, "sum over the atoms from the gas": -0.11}, "gap_eV": {"r²SCAN+rVV10": 4.69, "HSE06-D3(BJ)": 5.76}, "dipole_e_Å": 0.09}}, "vibrations": {"method": "r²SCAN+rVV10, harmonic, with imaginary wavenumbers written as negative", "moving_atoms": "C4H13O5P", "zero_point_energy_less_the_reactants_eV": 0.07, "wavenumbers_per_cm": [3818, 3561, 3091, 3086, 3076, 3066, 3036, 3035, 3032, 3019, 3000, 2990, 1563, 1501, 1495, 1483, 1480, 1441, 1399, 1394, 1384, 1344, 1322, 1313, 1267, 1246, 1219, 1204, 1145, 1110, 1072, 1065, 1055, 1006, 962, 910, 890, 872, 861, 805, 793, 755, 712, 673, 593, 553, 536, 520, 499, 477, 446, 418, 374, 355, 313, 292, 273, 262, 246, 195, 173, 169, 150, 127, 108, 87, 82, 60, 49]}, "positions_Å": "O56 18.90 16.68 13.50; O71 19.24 17.51 15.95; Al75 19.39 13.19 15.76; O78 16.77 17.81 14.87; O81 16.24 15.34 14.95; Al89 17.86 16.35 15.52; O90 18.89 14.85 15.37; O106 20.09 13.38 17.40; H107 20.83 13.99 17.49; C112 12.43 15.95 17.97; C113 13.87 16.29 18.33; C114 14.47 15.30 19.32; C115 15.98 15.46 19.55; P116 16.99 15.04 18.13; O117 17.28 16.26 17.28; O118 18.21 14.30 18.69; O119 16.14 14.03 17.25; H120 12.41 15.00 17.42; H121 11.81 15.86 18.86; H122 11.99 16.71 17.32; H123 13.93 17.30 18.78; H124 14.48 16.32 17.42; H125 13.96 15.40 20.28; H126 14.27 14.28 18.98; H127 16.23 16.49 19.83; H128 16.31 14.82 20.37; H129 19.06 13.92 18.10; H130 15.97 14.45 16.35"}, "reactions": [{"sort": "condensation of its O–H with the face's O–H group", "equation": "OH* + BuPO₃H₂ → O₂P(OH)Bu* + H₂O (path 1 of 2)", "reacting_bonds": {"where_the_path's_search_began": "in place of an OH bonded to one Al", "bonds_to_form": ["H130–O106", "Al75–O119"], "bonds_to_break": ["O119–H130"], "bonds_free_to_break_or_stay": ["Al75–O106"]}, "outcome": "One saddle was found on the path. The product has a lower form, which DFT relaxed from another start, and the way to it wasn't calculated.", "doubts": ["Some of these results are doubtful; see the notes after them."], "values": [{"quantity": "barrier, from the bound molecule to the highest saddle", "eV": {"r²SCAN+rVV10": 0.49, "HSE06-D3(BJ)": 0.46, "optB88-vdW": 0.5, "rev-vdW-DF2": 0.5, "ωB97M-V": 0.41}, "agreement": "The slab's 5 methods with dispersion span 0.09 eV, or 18% of r²SCAN+rVV10's value."}, {"quantity": "energy of the highest saddle, from the reactants apart", "eV": {"r²SCAN+rVV10": -2.12, "HSE06-D3(BJ)": -2.12, "optB88-vdW": -2.11, "rev-vdW-DF2": -1.9, "ωB97M-V": -2.13}, "agreement": "The slab's 5 methods with dispersion agree on the sign, and span 0.23 eV, or 11% of r²SCAN+rVV10's value."}, {"quantity": "reaction energy with all the products on the surface, from the reactants apart", "eV": {"r²SCAN+rVV10": -2.45, "HSE06-D3(BJ)": -2.41, "optB88-vdW": -2.38, "rev-vdW-DF2": -2.17, "ωB97M-V": -2.46}, "agreement": "The slab's 5 methods with dispersion agree on the sign, and span 0.29 eV, or 12% of r²SCAN+rVV10's value."}, {"quantity": "reaction energy with the by-product in the gas, from the reactants apart", "eV": {"r²SCAN+rVV10": -1.39, "HSE06-D3(BJ)": -1.47, "optB88-vdW": -1.38, "rev-vdW-DF2": -1.21, "ωB97M-V": -1.46}, "agreement": "The slab's 5 methods with dispersion agree on the sign, and span 0.26 eV, or 19% of r²SCAN+rVV10's value."}, {"quantity": "the same, with the product in its settled form", "eV": {"r²SCAN+rVV10": -1.75, "HSE06-D3(BJ)": -1.79, "optB88-vdW": -1.75, "rev-vdW-DF2": -1.56, "ωB97M-V": -1.86}, "agreement": "The slab's 5 methods with dispersion agree on the sign, and span 0.30 eV, or 17% of r²SCAN+rVV10's value."}, {"quantity": "desorption energy of the by-product, which includes the surface's relaxation afterwards, with no barrier searched for", "eV": {"r²SCAN+rVV10": 1.06, "HSE06-D3(BJ)": 0.94, "optB88-vdW": 1.01, "rev-vdW-DF2": 0.96, "ωB97M-V": 1.0}, "agreement": "The slab's 5 methods with dispersion agree on the sign, and span 0.12 eV, or 11% of r²SCAN+rVV10's value."}], "states": [{"state": "the path's start", "is": "a minimum", "energy_eV": -2.5, "lengths_Å": {"H130–O106": 1.44, "Al75–O119": 3.29, "O119–H130": 1.06, "Al75–O106": 1.78}, "bonded_neighbours_Å": {"Al75": "O90 1.77, O106 1.78, O77 1.84, O100 1.88, O79 2.05", "O106": "H107 0.96, Al75 1.78", "O119": "H130 1.06, P116 1.55", "H130": "O119 1.06"}, "bader_charges_e": {"Al75": 2.59, "O106": -1.38, "O119": -1.49, "H130": 0.66, "sum over the atoms from the gas": -0.11}, "gap_eV": {"r²SCAN+rVV10": 4.58, "HSE06-D3(BJ)": 5.65}, "dipole_e_Å": 0.09, "other_bonds_since_the_reactants": "Al89–O117 formed"}, {"state": "the saddle", "is": "a saddle", "energy_eV": -2.12, "lengths_Å": {"H130–O106": 1.0, "Al75–O119": 2.42, "O119–H130": 1.71, "Al75–O106": 1.9}, "angles_deg": {"O119–H130–O106": 131, "Al75–O106–H130": 96, "H130–O119–Al75": 63, "O106–Al75–O119": 69}, "imaginary_wavenumber_per_cm": 147, "bonded_neighbours_Å": {"Al75": "O90 1.75, O100 1.82, O77 1.85, O106 1.90", "O106": "H107 0.97, H130 1.00, Al75 1.90", "O119": "P116 1.52", "H130": "O106 1.00"}, "bader_charges_e": {"Al75": 2.59, "O106": -1.32, "O119": -1.57, "H130": 0.66}, "gap_eV": {"r²SCAN+rVV10": 4.55, "HSE06-D3(BJ)": 5.62}, "dipole_e_Å": 0.15, "other_bonds_since_the_reactants": "Al89–O117 formed"}, {"state": "the path's end", "is": "a minimum", "energy_eV": -2.45, "lengths_Å": {"H130–O106": 0.97, "Al75–O119": 1.89, "O119–H130": 2.37, "Al75–O106": 1.98}, "bonded_neighbours_Å": {"Al75": "O90 1.78, O100 1.84, O119 1.89, O77 1.90, O106 1.98", "O106": "H130 0.97, H107 0.98, Al75 1.98", "O119": "P116 1.53, Al75 1.89", "H130": "O106 0.97"}, "bader_charges_e": {"Al75": 2.6, "O106": -1.29, "O119": -1.62, "H130": 0.63}, "gap_eV": {"r²SCAN+rVV10": 4.58, "HSE06-D3(BJ)": 5.65}, "dipole_e_Å": 0.26, "other_bonds_since_the_reactants": "O70–Al84 and Al89–O117 formed, and Al75–O79 parted"}, {"state": "the surface after the step", "is": "a minimum", "lengths_Å": {"Al75–O119": 1.8}, "bonded_neighbours_Å": {"Al75": "O90 1.75, O119 1.80, O100 1.81, O77 1.82", "O119": "P116 1.54, Al75 1.80"}, "bader_charges_e": {"Al75": 2.59, "O119": -1.62}, "gap_eV": {"r²SCAN+rVV10": 4.63, "HSE06-D3(BJ)": 5.69}, "band_edges_from_the_vacuum_eV": {"r²SCAN+rVV10": {"highest_filled": -6.23, "lowest_empty": -1.6}, "HSE06-D3(BJ)": {"highest_filled": -7.05, "lowest_empty": -1.36}}, "other_bonds_since_the_reactants": "O70–Al84 and Al89–O117 formed, and O56–Al89 and Al75–O79 parted"}, {"state": "the leaving gas", "is": "a molecule of H₂O", "lengths_Å": {"H130–O106": 0.96}, "bonded_neighbours_Å": {"O106": "H130 0.96, H107 0.96", "H130": "O106 0.96"}, "bader_charges_e": {"O106": -1.14, "H130": 0.57}, "homo_lumo_gap_eV": {"r²SCAN+rVV10": 7.22, "HSE06-D3(BJ)": 7.97}}, {"state": "the settled product", "bonded_neighbours_Å": {"Al75": "O90 1.77, O119 1.79, O77 1.83, O100 1.87, O79 2.13", "O119": "P116 1.54, Al75 1.79"}, "bader_charges_e": {"Al75": 2.6, "O119": -1.63}, "gap_eV": {"r²SCAN+rVV10": 4.59, "HSE06-D3(BJ)": 5.65}, "dipole_e_Å": 0.14}], "vibrations_at_its_top": {"method": "r²SCAN+rVV10, harmonic, with imaginary wavenumbers written as negative", "moving_atoms": "C4H14AlO7P", "zero_point_energy_less_the_reactants_eV": 0.11, "wavenumbers_per_cm": [3872, 3721, 3334, 3225, 3202, 3090, 3085, 3070, 3060, 3044, 3030, 3006, 2997, 2996, 1545, 1500, 1489, 1487, 1482, 1441, 1399, 1379, 1335, 1318, 1305, 1241, 1228, 1193, 1148, 1137, 1098, 1075, 1066, 1054, 1017, 999, 909, 902, 883, 882, 857, 802, 774, 763, 743, 716, 688, 658, 582, 573, 540, 529, 515, 488, 459, 443, 440, 431, 429, 404, 395, 343, 328, 306, 289, 277, 244, 202, 189, 181, 176, 167, 137, 129, 104, 88, 79, 55, 30, 15, -144]}, "positions_Å": {"the saddle": "Al75 8.98 2.48 15.90; O77 9.45 0.97 14.94; Al89 7.58 5.60 15.42; O90 8.70 4.12 15.36; O100 7.65 1.34 16.40; O106 10.45 2.59 17.09; H107 11.21 3.12 16.80; C112 3.23 4.66 18.53; C113 4.53 5.33 18.97; C114 5.53 4.34 19.56; C115 6.94 4.92 19.77; P116 7.91 4.78 18.27; O117 7.09 5.43 17.17; O118 9.24 5.64 18.46; O119 8.29 3.33 18.05; H120 3.42 3.97 17.71; H121 2.77 4.10 19.35; H122 2.50 5.40 18.18; H123 4.32 6.11 19.72; H124 4.98 5.83 18.11; H125 5.14 3.97 20.51; H126 5.59 3.46 18.90; H127 6.88 5.97 20.06; H128 7.47 4.39 20.56; H129 9.39 6.13 17.61; H130 9.96 3.06 17.82", "the surface after the step": "Al75 8.80 2.49 15.82; O77 9.51 1.02 15.03; Al89 7.61 5.57 15.44; O90 8.71 4.12 15.19; O100 7.41 1.35 16.08; C112 4.93 1.65 19.06; C113 5.75 2.93 18.98; C114 7.04 2.83 19.79; C115 7.94 4.07 19.70; P116 8.52 4.39 18.04; O117 7.42 5.06 17.23; O118 9.74 5.39 18.16; O119 9.03 3.03 17.51; H120 5.49 0.79 18.68; H121 4.65 1.42 20.09; H122 4.01 1.73 18.48; H123 5.16 3.78 19.34; H124 5.98 3.16 17.93; H125 6.79 2.66 20.84; H126 7.61 1.96 19.46; H127 7.43 4.97 20.04; H128 8.83 3.94 20.33; H129 9.70 6.00 17.38"}, "notes_on_the_results": {"doubts": ["In the saddle the molecule comes within 2.9 Å of its periodic image, so the values are those of a crowded layer."]}}, {"sort": "scission of its O–H bond", "equation": "BuPO₃H₂ → O₂P(OH)Bu* + H*, by O–H scission", "reacting_bonds": {"where_the_path's_search_began": "with the molecule's H brought to an O atom bonded to three Al, and its O to an Al atom bonded to five O, across the bond between those", "bonds_to_form": ["H130–O90", "O117–Al89"], "bonds_to_break": ["O119–H130"], "bonds_free_to_break_or_stay": ["O90–Al89"]}, "outcome": "One saddle was found on the path. At the path's start a proton had already moved. Driven back in DFT, that crossed a saddle at about -1.96 eV in r²SCAN+rVV10, which isn't clearly above the rest of the path. The product has a lower form, which a learned potential found and DFT relaxed, and the way to it wasn't calculated. The reaction energy is that form's.", "doubts": ["Some of these results are doubtful; see the notes after them."], "values": [{"quantity": "barrier, from the bound molecule to the highest saddle", "eV": {"r²SCAN+rVV10": 0.83, "HSE06-D3(BJ)": 0.77, "optB88-vdW": 0.83, "rev-vdW-DF2": 0.83, "ωB97M-V": 0.78}, "agreement": "The slab's 5 methods with dispersion span 0.06 eV, or 7% of r²SCAN+rVV10's value."}, {"quantity": "energy of the highest saddle, from the reactants apart", "eV": {"r²SCAN+rVV10": -1.78, "HSE06-D3(BJ)": -1.81, "optB88-vdW": -1.79, "rev-vdW-DF2": -1.57, "ωB97M-V": -1.76}, "agreement": "The slab's 5 methods with dispersion agree on the sign, and span 0.24 eV, or 13% of r²SCAN+rVV10's value."}, {"quantity": "reaction energy with all the products on the surface, from the reactants apart", "eV": {"optB88-vdW": -2.31, "rev-vdW-DF2": -2.06, "ωB97M-V": -2.31}}], "states": [{"state": "the saddle", "is": "a saddle", "energy_eV": -1.78, "lengths_Å": {"H130–O90": 1.27, "O117–Al89": 1.86, "O119–H130": 1.18, "O90–Al89": 1.92}, "angles_deg": {"O119–H130–O90": 165, "Al89–O90–H130": 93, "O90–Al89–O117": 99}, "imaginary_wavenumber_per_cm": 524, "bonded_neighbours_Å": {"Al89": "O117 1.86, O71 1.88, O81 1.88, O78 1.91, O90 1.92, O56 2.16", "O90": "Al75 1.90, Al89 1.92, Al54 1.99", "O117": "P116 1.51, Al89 1.86", "O119": "H130 1.18, P116 1.53", "H130": "O119 1.18"}, "bader_charges_e": {"Al89": 2.61, "O90": -1.62, "O117": -1.61, "H130": 0.64, "sum over the atoms from the gas": -0.11}, "gap_eV": {"r²SCAN+rVV10": 4.48, "HSE06-D3(BJ)": 5.59}, "dipole_e_Å": -0.04, "other_bonds_since_the_reactants": "O69–H108 formed, and O79–H108 parted"}, {"state": "the settled product", "bonded_neighbours_Å": {"Al89": "O117 1.79, O71 1.85, O81 1.87, O78 1.91, O90 1.95", "O90": "H130 0.98, Al89 1.95, Al75 2.00, Al54 2.03", "O117": "P116 1.54, Al89 1.79", "O119": "P116 1.48", "H130": "O90 0.98"}, "bader_charges_e": {"Al89": 2.61, "O90": -1.51, "O117": -1.64, "O119": -1.54, "H130": 0.62}, "gap_eV": {"r²SCAN+rVV10": 4.67, "HSE06-D3(BJ)": 5.74}, "dipole_e_Å": -0.18}], "notes_on_the_results": {"doubts": ["By the path's start, O79–H108 parted too. The energies include that."]}}, {"sort": "condensation of its O–H with the face's O–H group", "equation": "OH* + BuPO₃H₂ → O₂P(OH)Bu* + H₂O (path 2 of 2)", "reacting_bonds": {"where_the_path's_search_began": "at an Al atom bonded to four O, beside an OH bonded to one Al, with the acid's other O binding", "bonds_to_form": ["H129–O109", "Al80–O117"], "bonds_to_break": ["O118–H129"], "bonds_free_to_break_or_stay": ["Al73–O109"]}, "outcome": "No barrier was found along this path. DFT followed it downhill to the reacted state. It starts 0.33 eV below the reactants apart, with the gas's nearest atom 2.2 Å from one of the surface's. The product has a lower form, which a learned potential found and DFT relaxed, and the way to it wasn't calculated.", "doubts": ["Some of these results are doubtful; see the notes after them."], "values": [{"quantity": "reaction energy with all the products on the surface, from the reactants apart", "eV": {"r²SCAN+rVV10": -1.63, "HSE06-D3(BJ)": -1.68, "optB88-vdW": -1.58, "rev-vdW-DF2": -1.37, "ωB97M-V": -1.6}, "agreement": "The slab's 5 methods with dispersion agree on the sign, and span 0.31 eV, or 19% of r²SCAN+rVV10's value."}, {"quantity": "reaction energy with the by-product in the gas, from the reactants apart", "eV": {"r²SCAN+rVV10": -0.49, "HSE06-D3(BJ)": -0.65, "optB88-vdW": -0.56, "rev-vdW-DF2": -0.4, "ωB97M-V": -0.52}, "agreement": "The slab's 5 methods with dispersion agree on the sign, and span 0.25 eV, or 51% of r²SCAN+rVV10's value."}, {"quantity": "the same, with the product in its settled form", "eV": {"r²SCAN+rVV10": -1.19, "HSE06-D3(BJ)": -1.3, "optB88-vdW": -1.15, "rev-vdW-DF2": -0.97, "ωB97M-V": -1.27}, "agreement": "The slab's 5 methods with dispersion agree on the sign, and span 0.33 eV, or 28% of r²SCAN+rVV10's value."}, {"quantity": "desorption energy of the by-product, which includes the surface's relaxation afterwards, with no barrier searched for", "eV": {"r²SCAN+rVV10": 1.14, "HSE06-D3(BJ)": 1.03, "optB88-vdW": 1.02, "rev-vdW-DF2": 0.97, "ωB97M-V": 1.08}, "agreement": "The slab's 5 methods with dispersion agree on the sign, and span 0.17 eV, or 15% of r²SCAN+rVV10's value."}], "states": [{"state": "the path's end", "is": "a minimum", "energy_eV": -1.63, "lengths_Å": {"H129–O109": 1.06, "Al80–O117": 1.95, "O118–H129": 1.4, "Al73–O109": 1.98}, "bonded_neighbours_Å": {"Al73": "O57 1.83, O76 1.83, O82 1.86, O85 1.90, O109 1.98", "Al80": "O61 1.75, O69 1.81, O76 1.86, O117 1.95, O46 1.99", "O109": "H110 0.96, H129 1.06, Al73 1.98", "O117": "P116 1.51, Al80 1.95", "O118": "P116 1.52", "H129": "O109 1.06"}, "bader_charges_e": {"Al73": 2.59, "Al80": 2.6, "O109": -1.32, "O117": -1.62, "O118": -1.51, "H129": 0.66}, "gap_eV": {"r²SCAN+rVV10": 4.38, "HSE06-D3(BJ)": 5.47}, "other_bonds_since_the_reactants": "O69–H108 formed, and O79–H108 parted"}, {"state": "the surface after the step", "is": "a minimum", "lengths_Å": {"Al80–O117": 1.88}, "bonded_neighbours_Å": {"Al73": "O57 1.77, O85 1.78, O76 1.79, O82 1.79", "Al80": "O61 1.75, O69 1.81, O76 1.87, O117 1.88, O46 2.05", "O117": "P116 1.52, Al80 1.88", "O118": "P116 1.51"}, "bader_charges_e": {"Al73": 2.58, "Al80": 2.6, "O117": -1.63, "O118": -1.53}, "gap_eV": {"r²SCAN+rVV10": 4.17, "HSE06-D3(BJ)": 5.26}, "band_edges_from_the_vacuum_eV": {"r²SCAN+rVV10": {"highest_filled": -6.57, "lowest_empty": -2.4}, "HSE06-D3(BJ)": {"highest_filled": -7.46}}, "dipole_e_Å": -0.41, "other_bonds_since_the_reactants": "O69–H108 formed, and O79–H108 and Al83–O85 parted"}, {"state": "the settled product", "bonded_neighbours_Å": {"Al73": "O76 1.83, O57 1.85, O85 1.87, O82 1.90, O118 1.91", "Al80": "O61 1.74, O69 1.81, O76 1.84, O46 1.94, O117 1.98", "O117": "P116 1.51, Al80 1.98", "O118": "P116 1.54, Al73 1.91"}, "bader_charges_e": {"Al73": 2.6, "Al80": 2.6, "O117": -1.6, "O118": -1.61}, "gap_eV": {"r²SCAN+rVV10": 4.36, "HSE06-D3(BJ)": 5.45}, "dipole_e_Å": 0.12}], "notes_on_the_results": {"doubts": ["Its rate has the by-product leave before the product takes its settled form, which has more bonds to the face. If the two go together, the reaction may last more readily than its rate says, by up to 6.3 decades in r²SCAN+rVV10 at 250 °C.", "By the path's end, O79–H108 parted too. The energies include that."]}}], "rates": {"about": "Rates are by transition-state theory, from each named method's energies on r²SCAN+rVV10's structures, with a value for each temperature. The spread is the range of the methods' logarithms. rev-vdW-DF2 and optB88-vdW are close kin, so their agreement shows little. Gases are ideal, with their translation, rigid rotation, symmetry number and spin. Calculated vibrations are r²SCAN+rVV10's harmonic ones, of the whole molecule and of the surface's light atoms that it engages. A small imaginary one counts as real, and any under 50 cm⁻¹ is raised to that. Estimated vibrations come from a rule of ours, which turns a gas's rigid motions into soft vibrations and is fitted to calculated ones, so their prefactors are only typical ones. On 919 calculated states, most of them outside that fit, it misses the free energy's thermal part by 12% on average (about 13-fold in a rate at 280 °C), and by far more with bulky ligands, so it's shifted to match a like calculated state where there is one. Every site is taken to cover 0.2 nm², to match the calculated one, to ignore its neighbours and to trap each molecule that strikes it while it's empty. Desorption follows from that by detailed balance. “At once” marks a constant over kT/h, about 10¹³ s⁻¹, where this theory fails and no spread is given. A reaction's rate is how fast an unreacted site is converted for good, if that were its only reaction. A product can fall back until its by-product leaves, or until a further step uses it up, which is assumed to take a second. Only the time that a site spends unreacted is counted, so a rate can exceed that step's. The rate includes the wait for a molecule, so it can't exceed the collisions, and methods that all reach that limit may still differ on the barrier. Tunnelling, other conformers and a weakly bound molecule's free gliding are left out, so the spread isn't the whole error. These are single steps on an ideal face, and not rates of growth.", "celsius": [150, 250, 350, 450], "gas_pressure_Pa": 10, "log10_collisions_with_a_site_per_second": [4.3, 4.3, 4.3, 4.2], "the_whole_molecule": {"vibrations": "calculated", "entropy_of_adsorption_J_per_mol_K_at_250_C_and_1_bar": -270, "desorption": {"log10_prefactor_per_second_at_250_C": 22.2, "arrhenius_activation_energy_eV_at_250_C": {"r²SCAN+rVV10": 2.59, "rev-vdW-DF2": 2.38, "optB88-vdW": 2.59, "HSE06-D3(BJ)": 2.56, "ωB97M-V": 2.52}, "log10_rate_constant_per_second": {"r²SCAN+rVV10": [-8.7, -2.8, 1.2, 4.1], "rev-vdW-DF2": [-6.1, -0.7, 3.0, 5.6], "optB88-vdW": [-8.7, -2.8, 1.2, 4.1], "HSE06-D3(BJ)": [-8.4, -2.5, 1.4, 4.3], "ωB97M-V": [-7.9, -2.1, 1.8, 4.6], "spread": [2.6, 2.1, 1.8, 1.5]}}, "log10_share_of_sites_taken_if_it_did_not_react": {"r²SCAN+rVV10": [0.0, 0.0, 0.0, -0.2], "rev-vdW-DF2": [0.0, 0.0, 0.0, -1.4], "optB88-vdW": [0.0, 0.0, 0.0, -0.2], "HSE06-D3(BJ)": [0.0, 0.0, 0.0, -0.3], "ωB97M-V": [0.0, 0.0, 0.0, -0.5], "spread": [0.0, 0.0, 0.0, 1.2]}}, "reactions": [{"equation": "OH* + BuPO₃H₂ → O₂P(OH)Bu* + H₂O (path 1 of 2)", "vibrations": "calculated", "over_its_transition_state_from_the_bound_molecule": {"log10_prefactor_per_second_at_250_C": 13.7, "arrhenius_activation_energy_eV_at_250_C": {"r²SCAN+rVV10": 0.57, "rev-vdW-DF2": 0.58, "optB88-vdW": 0.58, "HSE06-D3(BJ)": 0.54, "ωB97M-V": 0.49}, "log10_rate_constant_per_second": {"r²SCAN+rVV10": [6.8, 8.1, 9.0, 9.7], "rev-vdW-DF2": [6.8, 8.1, 9.0, 9.6], "optB88-vdW": [6.7, 8.1, 9.0, 9.6], "HSE06-D3(BJ)": [7.2, 8.4, 9.3, 9.9], "ωB97M-V": [7.8, 8.9, 9.7, 10.2], "spread": [1.1, 0.8, 0.6]}}, "log10_reverse_rate_constant_per_second": {"r²SCAN+rVV10": [9.3, 10.0, 10.5, 10.9], "rev-vdW-DF2": [10.0, 10.6, 11.0, 11.3], "optB88-vdW": [10.0, 10.6, 11.0, 11.3], "HSE06-D3(BJ)": [9.8, 10.4, 10.9, 11.2], "ωB97M-V": [9.4, 10.1, 10.6, 10.9], "spread": [0.6, 0.5, 0.4]}, "desorption_of_its_by_product": {"log10_prefactor_per_second_at_250_C": 16.5, "arrhenius_activation_energy_eV_at_250_C": {"r²SCAN+rVV10": 0.94, "rev-vdW-DF2": 0.85, "optB88-vdW": 0.89, "HSE06-D3(BJ)": 0.83, "ωB97M-V": 0.89}, "log10_rate_constant_per_second": {"r²SCAN+rVV10": [5.3, 7.5, 8.9, 9.9], "rev-vdW-DF2": [6.4, 8.4, 9.7, 10.6], "optB88-vdW": [5.9, 7.9, 9.3, 10.3], "HSE06-D3(BJ)": [6.7, 8.6, 9.8, 10.7], "ωB97M-V": [5.9, 8.0, 9.3, 10.3], "spread": [1.4, 1.1, 0.8]}}, "log10_chance_that_a_colliding_molecule_reacts_before_it_leaves": {"r²SCAN+rVV10": [0.0, 0.0, 0.0, 0.0], "rev-vdW-DF2": [0.0, 0.0, 0.0, 0.0], "optB88-vdW": [0.0, 0.0, 0.0, 0.0], "HSE06-D3(BJ)": [0.0, 0.0, 0.0, 0.0], "ωB97M-V": [0.0, 0.0, 0.0, 0.0], "spread": [0.0, 0.0, 0.0, 0.0]}, "log10_rate_per_site_per_second_if_it_were_the_only_reaction": {"r²SCAN+rVV10": [2.8, 4.3, 4.3], "rev-vdW-DF2": [3.2, 4.3, 4.3], "optB88-vdW": [2.6, 4.3, 4.3], "HSE06-D3(BJ)": [3.9, 4.3, 4.3], "ωB97M-V": [4.1, 4.3, 4.3]}}, {"equation": "BuPO₃H₂ → O₂P(OH)Bu* + H*, by O–H scission", "note": "By r²SCAN+rVV10 at 150 °C its product mostly falls back, so its rate rests on the assumed further step, and would be higher if that is quicker.", "vibrations": "calculated and estimated", "over_its_transition_state_from_the_bound_molecule": {"log10_prefactor_per_second_at_250_C": 15.2, "log10_rate_constant_per_second": {"r²SCAN+rVV10": [5.2, 7.1, 8.4, 9.4], "rev-vdW-DF2": [5.2, 7.1, 8.4, 9.4], "optB88-vdW": [5.2, 7.1, 8.4, 9.4], "HSE06-D3(BJ)": [5.8, 7.6, 8.8, 9.7], "ωB97M-V": [5.8, 7.6, 8.8, 9.7], "spread": [0.6, 0.5, 0.4, 0.3]}}, "log10_rate_per_site_per_second_if_it_were_the_only_reaction": {"rev-vdW-DF2": [-2.1, -1.3, -0.8, -1.8], "optB88-vdW": [-1.7, -1.0, -0.5, -0.4], "HSE06-D3(BJ)": [-1.4, -0.8, -0.3, -0.3], "ωB97M-V": [-0.3]}}, {"equation": "OH* + BuPO₃H₂ → O₂P(OH)Bu* + H₂O (path 2 of 2)", "note": "No barrier was found on the path to its product.", "vibrations": "calculated and estimated", "log10_rate_per_site_per_second_if_it_were_the_only_reaction": {"r²SCAN+rVV10": [-8.0, -3.1], "rev-vdW-DF2": [-6.5, -2.0, 1.1, 1.9], "optB88-vdW": [-7.1, -2.5, 2.7], "HSE06-D3(BJ)": [-5.7, -1.3, 1.6, 3.4], "ωB97M-V": [-6.7, 2.6]}}]}, "run_times": ["placing of the adsorbate's starts, by geometry alone: 4 s on 4 vCPUs (AMD EPYC).", "relaxations with a learned potential, and not DFT, 2 runs (130 atoms): 2 to 61 s each on one shared H100.", "anneals by molecular dynamics, and relaxations with a learned potential, and not DFT, 4 runs (127 to 130 atoms): 24 to 78 s each on one shared H100.", "search for poses with the learned potential PET-MAD-S 1.6.0 and D3 (130 atoms): 1,350 s on 16 vCPUs (Intel Xeon).", "r²SCAN+rVV10 relaxation, with the learned potential PET-MAD choosing the steps, 17 runs (111 to 130 atoms): 40 to 109 s each on 16 vCPUs (AMD EPYC, Intel Xeon).", "r²SCAN+rVV10 single point, with a search for lower electronic states, 22 runs (111 to 130 atoms): 38 to 85 s each on 16 vCPUs (AMD EPYC, Intel Xeon).", "r²SCAN+rVV10 relaxation of a molecule in the DFT code, with the learned potential PET-MAD choosing the steps, 3 runs (3 to 19 atoms): 19 to 27 s each on 8 vCPUs (AMD EPYC).", "r²SCAN+rVV10 single point of a molecule in the DFT code, with a search for lower electronic states, 3 runs (3 to 19 atoms): 18 to 38 s each on 8 vCPUs (AMD EPYC).", "search for the step's paths with the learned potential PET-MAD and D3(BJ), 2 runs (130 atoms): 6,069 to 6,243 s each on 16 vCPUs (AMD EPYC).", "first guesses at the step's saddles with the learned potential PET-MAD and D3(BJ), 2 runs (130 atoms): 373 to 568 s each on 16 vCPUs (AMD EPYC, Intel Xeon).", "searches for saddles and their ends with a learned potential, and not DFT, 6 runs (130 atoms): 39 to 336 s each on one shared H100.", "turning groups about their bonds, with no energies, 2 runs: 2 s each on 4 vCPUs (AMD EPYC).", "checks of the proposed structures with the learned potential PET-MAD and D3(BJ), 2 runs (130 atoms): 337 to 487 s each on 8 vCPUs (AMD EPYC).", "r²SCAN+rVV10 search for saddles and their ends in the DFT code, with the learned potential PET-MAD choosing the steps, 5 runs (130 atoms): 170 to 2,016 s each on 16 vCPUs (AMD EPYC).", "rev-vdW-DF2 single point, with a search for lower electronic states, 5 runs (111 to 130 atoms): 35 to 42 s each on 16 vCPUs (AMD EPYC).", "optB88-vdW single point, with a search for lower electronic states, 5 runs (111 to 130 atoms): 36 to 56 s each on 16 vCPUs (AMD EPYC, Intel Xeon).", "HSE06-D3(BJ) single point, with a search for lower electronic states, 4 runs (111 to 130 atoms): 12 to 18 s each on one H200.", "ωB97M-V single point, with a search for lower electronic states, 4 runs (111 to 130 atoms): 24 to 27 s each on one H200.", "rev-vdW-DF2 single point of a molecule in the DFT code, with a search for lower electronic states, 3 runs (3 to 19 atoms): 12 to 21 s each on 8 vCPUs (AMD EPYC).", "optB88-vdW single point of a molecule in the DFT code, with a search for lower electronic states, 3 runs (3 to 19 atoms): 14 to 32 s each on 8 vCPUs (AMD EPYC).", "HSE06-D3(BJ) single point of a molecule in the DFT code, with a search for lower electronic states (19 atoms): 14 s on one H200.", "ωB97M-V single point of a molecule in the DFT code, with a search for lower electronic states (19 atoms): 15 s on one H200.", "rev-vdW-DF2 single points on 3 structures in the DFT code, with a search for lower electronic states (130 atoms): 137 s on 16 vCPUs (AMD EPYC).", "optB88-vdW single points on 3 structures in the DFT code, with a search for lower electronic states (130 atoms): 140 s on 16 vCPUs (AMD EPYC).", "HSE06-D3(BJ) single points on 3 structures in the DFT code, with a search for lower electronic states (130 atoms): 35 s on one H200.", "ωB97M-V single points on 3 structures in the DFT code, with a search for lower electronic states (130 atoms): 69 s on one H200.", "HSE06-D3(BJ) single point of a molecule in the DFT code, with a search for lower electronic states, 2 runs (3 atoms): 13 to 14 s each on 8 vCPUs (AMD EPYC).", "ωB97M-V single point of a molecule in the DFT code, with a search for lower electronic states, 2 runs (3 atoms): 30 to 41 s each on 8 vCPUs (AMD EPYC).", "rev-vdW-DF2 single points on 2 structures in the DFT code, with a search for lower electronic states (130 atoms): 87 s on 16 vCPUs (AMD EPYC).", "optB88-vdW single points on 2 structures in the DFT code, with a search for lower electronic states (130 atoms): 70 s on 16 vCPUs (AMD EPYC).", "HSE06-D3(BJ) single points on 2 structures in the DFT code, with a search for lower electronic states (130 atoms): 26 s on one H200.", "ωB97M-V single points on 2 structures in the DFT code, with a search for lower electronic states (130 atoms): 54 s on one H200.", "rev-vdW-DF2 single points on 4 structures in the DFT code, with a search for lower electronic states (130 atoms): 148 s on 16 vCPUs (AMD EPYC).", "optB88-vdW single points on 4 structures in the DFT code, with a search for lower electronic states (130 atoms): 151 s on 16 vCPUs (AMD EPYC).", "HSE06-D3(BJ) single points on 4 structures in the DFT code, with a search for lower electronic states (130 atoms): 66 s on one H200.", "ωB97M-V single points on 4 structures in the DFT code, with a search for lower electronic states (130 atoms): 91 s on one H200.", "r²SCAN+rVV10 force constants by finite differences in the DFT code, 15 runs (111 to 130 atoms): 177 to 1,112 s each on 16 vCPUs (AMD EPYC, Intel Xeon).", "r²SCAN+rVV10 force constants by finite differences in the DFT code, 2 runs (3 to 19 atoms): 51 to 606 s each on 8 vCPUs (AMD EPYC).", "HSE06-D3(BJ) single point, with a search for lower electronic states (127 atoms): 209 s on 16 vCPUs (Intel Xeon).", "ωB97M-V single point, with a search for lower electronic states (127 atoms): 506 s on 16 vCPUs (AMD EPYC)."]}